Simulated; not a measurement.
{"formula": "SnO2", "space_group": "P4_2/mnm", "property": "sound speeds, the Debye temperature, and rough estimates of the thermal conductivity", "method": {"name": "Christoffel's equation for sound, starting from the crystal as relaxed in r²SCAN", "program": "dft", "run_in": "r²SCAN", "by_quantity": ["Debye temperature, longitudinal speed of sound, transverse speed of sound: r²SCAN, from the elastic constants"], "in_general": "The elastic constants, from strained cells in the ground state's own method, give the speeds and the Debye temperature. Cahill's model gives the conductivity of a glass, and Slack's formula a rough one for the crystal, with no scattering calculated and the anharmonicity guessed from Poisson's ratio. In our test on 51 measured crystals, with r²SCAN's elastic constants, Slack's was typically off by a factor of 2.6, either way. The ground state's own program gives the stresses. Our own scripts fit the elastic constants to them, and apply the published formulas."}, "structure": {"cell": {"a": 4.76, "c": 3.201}, "sites": [["Sn", "2a", 0, 0, 0], ["O", "4f", 0.3059, 0.3059, 0]], "relaxed_in": "r²SCAN", "starting_structure": "a measured one from the Crystallography Open Database"}, "values": {"longitudinal_sound_speed_of_a_polycrystal_in_km/s": 7.01, "shear_sound_speed_of_a_polycrystal_in_km/s": 3.78, "Debye_mean_of_the_sound_speeds_in_km/s": 4.11, "highest_sound_speed_in_any_direction_in_km/s": 7.96, "lowest_sound_speed_in_any_direction_in_km/s": 2.41, "acoustic_impedance_of_a_polycrystal_in_MRayl": 48.4, "Debye_temperature_from_the_elastic_constants_in_K": 533, "least_lattice_thermal_conductivity_at_300_K_by_Cahill's_model_in_W/(m_K)": 1.24, "lattice_thermal_conductivity_at_300_K_by_Slack's_formula_in_W/(m_K)": 18.1}, "notes_on_the_results": {"notes": ["Sound, from the elastic constants by the DFT code's r²SCAN: in a polycrystal 7.01 km/s lengthwise and 3.78 in shear, from a bulk modulus of 207 GPa, a shear modulus of 98.4 GPa and a density of 6.90 g/cm³. Its acoustic impedance is 48.4 MRayl.", "The three waves' speeds in km/s are 6.07, 5.45 and 3.80 along a; 7.96, 3.80 and 3.80 along c. Over all directions they range from 2.41 to 7.96.", "Debye temperature: 533 K, from a mean speed of 4.11 km/s, which is over the single crystal's directions and weights the slowest waves most.", "Cahill's model gives 1.24 W/(m K) at 300 K for the conductivity that its lattice would have as a glass, which is roughly the least that it could have.", "Slack's formula gives 18 W/(m K) at 300 K, for 6 atoms in the primitive cell and a Grüneisen parameter of 1.74, which is only guessed from Poisson's ratio, 0.30. No scattering of phonons was calculated."]}, "run_times": {"this_calculation": ["r²SCAN relaxation in a fixed cell for the elastic constants, 4 runs (6 atoms, 250 k-points): from 11 s to 28 s (both of those: 3 steps) on 4 vCPUs (Intel Xeon), summing to 72 s."]}}